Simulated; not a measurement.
{"formula": "Fe3OF5", "space_group": "C2/m", "property": "lattice thermal conductivity", "of": {"temperature_K": 300}, "method": {"name": "the phonons' Boltzmann equation with three-phonon, four-phonon and isotope scattering but none by spins, and wave-like tunnelling between branches, on forces from r²SCAN+U", "program": "The DFT code, phono3py 4.13 and FourPhonon 1.3, with our own scripts for the force constants", "known_error": "In our test of r²SCAN near 300 K on 44 crystals that are bonded in three dimensions, it lay typically 13% above single crystals' measured values and 50% above polycrystals', and one in ten was off by a factor of 2. None of those was a metal or a magnet, or held hydrogen."}, "notes": ["The crystal is taken as perfectly ordered, and any mixing of its elements on one kind of site, as in a solid solution, would usually lower the conductivity, and greatly if their masses differ widely.", "The conductivity is a mean over directions, for the perfect lattice as it is at 0 K, whether or not that survives to this temperature.", "The force constants were fitted to the forces in 78 randomly displaced supercells, with Born charges found by perturbation theory with PBEsol+U, on the crystal as relaxed in that, with a U of 3.5 eV on Fe.", "The forces are those of the ferrimagnetic state that was calculated, at 0 K. Heat that the spins carry is left out, and so is their scattering of phonons. That scattering would lower the lattice's part, above all where the spins are disordered. In our test at 300 K, MnF₂, MnO and MnTe, and NiO and Fe₂O₃ with a U, came out at 0.7 to 1.4 times their measured conductivities, but Cr₂O₃ at 3.4 times.", "The strongest bonds set the cubic forces' share, which says little of a loosely held atom.", "The carriers' medians are weighted by the heat that each mode carries, and that of the free path needn't be the product of the other two. These medians follow whichever modes still carry the heat, so more scattering can raise them.", "Branches are counted from the lowest at each wavevector.", "The phonons' mesh has 350 wavevectors, and a listed mode's share of the heat is that of all its equivalent wavevectors together. The modes nearest Γ also stand for the longer waves that the mesh misses, so their shares, and those of the lowest frequencies, depend on the mesh.", "Tunnelling between branches is in the conductivity, and is left out of the shares of the heat and of the medians.", "An element's sites are numbered in the order in which the structure lists them.", "The heat capacity and the diffusivity too are the vibrations' alone.", "Wavevectors q are in the reciprocal axes of the conventional cell.", "The remaining notes are on the crystal's structure and ground state.", "In our tests on five chlorides and bromides, the gap in r²SCAN with a U was up to 1.5 eV too narrow. We have tested no fluoride, whose gap may be several eV too narrow.", "r²SCAN+U can choose the wrong magnetic order, or give one to a crystal that really has none."], "caution": "Some of these results are doubtful; see the notes after them.", "structure": {"cell": {"a": 9.174, "b": 6.738, "c": 7.283, "beta": 109.76}, "sites": [["Fe", "2a", 0, 0, 0], ["Fe", "2c", 0, 0, 0.5], ["Fe", "4i", 0.338, 0, 0.8255], ["Fe", "4i", 0.3562, 0, 0.3468], ["O", "4i", 0.4292, 0, 0.6251], ["F", "4g", 0, 0.2913, 0], ["F", "4i", 0.12, 0, 0.3131], ["F", "4i", 0.2463, 0, 0.047], ["F", "8j", 0.1598, 0.2041, 0.6789]], "relaxed_in": "r²SCAN+U (U = 2.5 eV on Fe)", "starting_structure": "a calculated one from the Alexandria database"}, "values": {"conductivity_W_per_m_K": 6.5, "conductivity_by_axis_W_per_m_K": {"a": 6.8, "b": 6.0, "c": 6.4}, "principal_conductivities_W_per_m_K": [6.0, 6.3, 7.1], "isotopically_pure_conductivity_W_per_m_K": 6.5, "conductivity_in_100_nm_grains_W_per_m_K": 5.1, "conductivity_by_axis_within_one_100_nm_grain_W_per_m_K": {"a": 5.4, "b": 4.5, "c": 5.1}, "frequency_below_which_heat_is_carried_in_100_nm_grains_cm-1": {"50%": 90, "90%": 215}, "percent_of_heat_by_the_lowest_three_branches_in_100_nm_grains": 59, "lattice_thermal_diffusivity_mm2_per_s": 2.2, "isochoric_heat_capacity_MJ_per_m3_K": 2.96, "heat_carriers": {"median_free_path_nm": 19, "median_speed_km_per_s": 2.9, "median_lifetime_ps": 5.9, "percent_of_heat_capacity_that_carries_half_the_heat": 1.5}, "frequency_below_which_heat_is_carried_cm-1": {"50%": 75, "90%": 199}, "percent_of_heat_by_frequency_cm-1": {"0 to 25": 6, "25 to 50": 20, "50 to 75": 24, "75 to 100": 18, "100 to 125": 10, "125 to 150": 6, "150 to 175": 4, "175 to 200": 4, "200 to 225": 4, "225 to 250": 2, "over 250": 5}, "percent_of_heat_by_branch": {"1": 29, "2": 22, "3": 16, "4": 3, "5": 3, "6": 2, "7 to 54": 24}, "modes_that_carry_the_most_heat": [{"branch": 3, "at": "q = (1/5, 0, 0)", "equivalent_wavevectors": 2, "frequency_cm-1": 50, "speed_km_per_s": 6.4, "lifetime_ps": 16, "percent_of_heat": 2.1}, {"branch": 3, "at": "q = (0, 1/7, 0)", "equivalent_wavevectors": 2, "frequency_cm-1": 47, "speed_km_per_s": 6.5, "lifetime_ps": 15, "percent_of_heat": 1.9}, {"branch": 3, "at": "q = (1/5, 1/7, 0)", "equivalent_wavevectors": 4, "frequency_cm-1": 67, "speed_km_per_s": 6.3, "lifetime_ps": 8.4, "percent_of_heat": 1.9}, {"branch": 1, "at": "q = (1/5, 1/7, 0)", "equivalent_wavevectors": 4, "frequency_cm-1": 29, "speed_km_per_s": 2.9, "lifetime_ps": 36, "percent_of_heat": 1.8}, {"branch": 2, "at": "q = (0, 1/7, 0)", "equivalent_wavevectors": 2, "frequency_cm-1": 24, "speed_km_per_s": 3.3, "lifetime_ps": 53, "percent_of_heat": 1.7}, {"branch": 1, "at": "q = (1/5, 0, 0)", "equivalent_wavevectors": 2, "frequency_cm-1": 24, "speed_km_per_s": 3.2, "lifetime_ps": 49, "percent_of_heat": 1.6}, {"branch": 3, "at": "q = (0, 1/7, 1/5)", "equivalent_wavevectors": 4, "frequency_cm-1": 74, "speed_km_per_s": 5.8, "lifetime_ps": 7.6, "percent_of_heat": 1.6}, {"branch": 1, "at": "q = (0, 1/7, 0)", "equivalent_wavevectors": 2, "frequency_cm-1": 14, "speed_km_per_s": 2.1, "lifetime_ps": 120, "percent_of_heat": 1.5}], "heat_capacity_weighted_anharmonic_linewidth_percent_of_frequency": 2.4, "cubic_forces_at_classical_thermal_displacements_percent_of_harmonic": 20, "four_phonon_percent_of_heat_carrying_phonons_scattering": 8, "tunnelling_percent_of_conductivity": 10}, "ground_state": {"method": "r²SCAN+U", "program": "dft", "energy_above_hull_meV_per_atom": 14, "magnetic_order": "ferrimagnetic"}, "notes_on_the_results": {"notes": ["Those differ slightly, which adds to the error of any difference between the runs, and can by itself fail a check.", "The direction of the lowest principal value lies along b.", "The conductivity would be 9% higher without four-phonon scattering, and unchanged in the relaxation-time approximation.", "Our own correction for the longest sound waves, which phono3py's mesh samples poorly, gives 11% of the conductivity.", "The grains' walls are taken to scatter every phonon. The conductivity in grains includes 0.68 W/(m K) of tunnelling, which was calculated again with the walls' scattering added to the modes' widths. The values by axis within one grain include tunnelling.", "Tunnelling isn't calculated again for the mean values without four-phonon scattering and with one isotope of each element, but is held at 0.68 W/(m K).", "By the fitted force constants, the lowest optical mode at Γ is 78 cm⁻¹, with 85% of its kinetic energy on F (46% on F4 and 16% on F2) and 14% on O; and the lowest mode of the waves that double the cell, at q = (0, 0, 1/2), is 62 cm⁻¹, moving the atoms mostly along b, with 64% of its kinetic energy on Fe (29% on Fe4 and 27% on Fe2) and 31% on F (19% on F4). A mode can be low because its atoms are heavy, so these shares needn't show which atom is held most loosely.", "A separate calculation of its harmonic spectrum, by frozen waves, found no imaginary mode at its own wavevectors."]}, "run_times": {"this_property": ["Drawing of randomly displaced supercells: 2 s on 4 vCPUs (AMD EPYC).", "r²SCAN+U single point, 80 runs (spin-polarised): from 30 s (54 atoms, 9 k-points) to 7.8 min (90 atoms, 9 k-points) on 16 vCPUs, summing to 2.4 h.", "r²SCAN+U single point, with its SCF unconverged (90 atoms, 9 k-points, spin-polarised): 23 min on 16 vCPUs (AMD EPYC).", "r²SCAN+U single point (90 atoms, 9 k-points, spin-polarised): 25 min on 32 vCPUs (AMD EPYC).", "r²SCAN+U single point (72 atoms, 6 k-points, spin-polarised): 17 min on 16 vCPUs (AMD EPYC).", "PBEsol+U single point, 4 runs (18 atoms, spin-polarised): from 10 s (30 k-points, light settings) to 24 s (48 k-points) on 4 vCPUs (AMD EPYC), summing to 64 s.", "PBEsol+U single point, 2 runs (18 atoms, spin-polarised): 15 s (192 k-points) and 21 s (240 k-points) on 16 vCPUs (AMD EPYC).", "PBEsol+U search for the lowest filling of the orbitals, 2 runs (18 atoms, 16 k-points, spin-polarised, light settings): 10 to 41 s each on 4 vCPUs (AMD EPYC).", "PBEsol+U relaxation, 2 runs (18 atoms, spin-polarised): 13 s (48 k-points, 5 steps) and 14 s (96 k-points, 2 steps) on 16 vCPUs (AMD EPYC).", "PBEsol+U single point with band energies, 2 runs (18 atoms, 192 k-points, spin-polarised): 20 s (bands at 47 k-points) and 29 s (bands at 181 k-points) on 16 vCPUs (AMD EPYC).", "PBEsol+U DFPT permittivity and Born charges with their ground state (18 atoms, 147 k-points, further k-points of its own for the field's response, spin-polarised): 4.7 min on 16 vCPUs (AMD EPYC).", "phono3py and FourPhonon, phonon Boltzmann transport with three-phonon scattering and randomly sampled four-phonon processes, after a fit of force constants to given forces (18 atoms, 350 three-phonon q-points): 4.9 min on 16 vCPUs (AMD EPYC).", "Together these used 65 vCPU-hours."]}}